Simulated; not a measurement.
{"film": "amorphous InGaZnO₄", "defect": "an oxygen vacancy", "method": "Plane-wave PAW DFT in VASP 6.6.1, with the potentials In_d, Ga_d_GW, Zn, O and H, at 450 eV, in a periodic amorphous cell of about 72 metal atoms, made self-consistent at the one k-point (¼, ¼, ¼). Each run begins with a rough one in PBEsol, which in a charged cell gives a BRMIX warning, as it starts from neutral atoms. Every run is a single point at a structure that r²SCAN relaxed in our DFT code, in a cell that a learned potential had quenched. A defect's structure is a minimum from a search about one site. It needn't be the lowest there, nor its charge the stable one. The cell has one defect for about 100 O, and a uniform background cancels any charge. Its O are matched to the perfect film's by the least movement, which also names any vacant site, and a distance from the defect is from the nearest of that site and its H. r²SCAN and LAK are meta-GGAs, and HSE06 is a screened hybrid. A hyperfine coupling, as ESR or ENDOR sees it, is between the cell's one unpaired electron and a nucleus, with the atoms at rest, scalar relativity and no spin–orbit coupling. It has an isotropic (Fermi contact) part and a dipolar one, and its principal values include both. The core's polarisation is included for O, and left out for the metals. The nuclear g-factors are 5.586 for ¹H, −0.758 for ¹⁷O, 1.231 for ¹¹⁵In, 1.344 for ⁶⁹Ga and 0.350 for ⁶⁷Zn, from PySCF's table. An atom's spin is that within its own sphere, so the atoms' spins add up to less than one, and H's small sphere holds only about 37% of a neutral H atom's. The spread is the share of the atoms over which the spin lies, by the participation ratio of their spins' sizes. The pattern's standard deviation is that in field of all the ESR lines together, resolved splittings included, from the couplings of all the cell's In, Ga and H, taken as those isotopes, over all directions, at a g of 2 and in a much greater field. It isn't one line's width, and where one nucleus gives most of it, ESR may see separate lines. In, Ga and Zn count as bonded to O within 2.65, 2.35 and 2.5 Å, and to H within 2.45, 2.2 and 2.25, and H to O within 1.3.", "film's_making": "The film is modelled by 8 cubic, periodic and stoichiometric cells of 168 atoms, with no surface and no hydrogen of their own. A learned potential cooled each from a melt, at 10 K/ps from 1,900 to 700 K, at no pressure. r²SCAN relaxed the cells to zero pressure, though a cube keeps a shear stress of about 1 GPa, and aged them: it put a vacancy (neutral, and +2) or a proton at each O, or a hydride beside each metal atom, relaxed, undid that and relaxed again, and kept any form that was over 0.04 eV lower with no O–O or metal–metal bond. A wider search can still find lower ones. A sputtered or ALD film isn't made so, and its structure may differ.", "known_errors": "Such a form is almost never the stable one, and many sites have none. Of about 2,100, 99% lay over the mean of the two neighbouring charges in HSE06, and a neutral H atom by 1.7 to 3.2 eV. In eight small radicals in r²SCAN, each element's largest principal values were on average within 3% of those of PySCF with all electrons. In another, whose spin lies in a p orbital of O, r²SCAN's isotropic part there was 50% too large, and HSE06's 4%. At a Zn with spin in its d shell, the core's term that is left out can exceed the isotropic coupling. In six defects' cells in r²SCAN, four k-points moved the largest isotropic coupling by at most 3%, though in three the gap closed, so a larger cell, which wasn't tried, might not hold the electron so. LAK's and HSE06's values are at r²SCAN's structure, and would differ at their own. No second code has repeated a film.", "lab_check": "Against the largest principal values at ten nuclei, of interstitial Zn in ZnSe, H in CaF₂, muonium in MgO and the radicals ZnH, GaO and InO, HSE06's median miss was 5%, with eight within 30%, which passes our bars of 15% and three quarters. r²SCAN's was 5%, and LAK's 6%. But the only Ga and In among them, in GaO and InO, were 46 and 68% too small in HSE06, 30 and 44% in r²SCAN, and 10 and 12% in LAK. We found no measured coupling of a vacancy, or in a film.", "series": "Hyperfine couplings: oxygen vacancies in amorphous InGaZnO₄", "cell": {"name": "cell 2, site 89", "atoms_with_no_defect": "In24 Ga24 Zn24 O96", "side_Å": 12.93, "film's_density_g/cm³": 5.84}, "charge": "+1", "metals_about_the_vacant_site_in_the_perfect_film": "Ga2Zn", "atoms_within_4_Å_of_the_defect_or_described_below,_by_their_numbers_in_this_cell,_xyz_in_Å": "the vacant site: 0.00 0.00 0.00; Ga 26: -0.98 0.12 -0.48; O 101: 0.55 0.37 -1.44; O 122: -0.96 -1.71 0.23; Zn 62: 1.95 -0.60 -0.53; O 127: -1.82 1.49 0.36; O 86: -1.69 -0.62 -2.11; O 109: -0.77 0.47 2.66; Ga 37: -0.67 2.09 1.79; O 146: 0.74 2.65 0.79; O 117: 1.56 -1.71 1.77; Ga 35: 0.46 -2.88 0.83; O 84: 1.71 -2.46 -0.75; Ga 31: 0.05 -0.34 -3.15; O 145: 3.11 0.70 0.08; Ga 40: -2.34 -2.16 -1.00; In 23: 0.98 -0.42 3.29; Zn 64: 2.61 2.31 1.55; O 102: -3.73 -0.94 -0.53; O 150: 0.71 3.24 -2.10; O 159: 0.65 -2.05 -3.37; Ga 30: -4.31 0.00 0.97; Zn 51: -3.64 -4.69 -0.82; Zn 71: -1.12 6.16 -0.41; O 135: -1.90 -5.34 -1.48", "electrons": "one more than O²⁻, OH⁻, H⁻ and H₂ need", "spin's_spread": {"r²SCAN": 0.022, "LAK": 0.023, "HSE06": 0.02}, "atom_with_the_most_spin_in_its_sphere": {"r²SCAN": "Ga 40", "LAK": "Ga 40", "HSE06": "Ga 40"}, "nuclei,_which_are_any_H_and_the_atoms_with_the_most_spin_or_contact_density": [{"nucleus": "⁶⁹Ga of atom 40", "neighbours": "O at 1.90, 1.91 and 2.01 Å; nearest metal Ga at 2.71 Å", "from_the_defect_Å": 3.34, "in_the_perfect_film": "O at 1.82, 1.84, 1.84 and 1.87 Å; nearest metal Ga at 3.08 Å", "moved_from_there_Å": 1.57, "spin_in_s,_p_and_d": {"r²SCAN": "0.227 0.132 -0.006", "LAK": "0.234 0.128 -0.008", "HSE06": "0.239 0.132 -0.002"}, "isotropic_coupling_MHz": {"r²SCAN": 4466, "LAK": 4725, "HSE06": 4657}, "principal_values_MHz": {"r²SCAN": [4389, 4392, 4617], "LAK": [4643, 4647, 4886], "HSE06": [4577, 4580, 4814]}}, {"nucleus": "¹⁷O of atom 122", "neighbours_(and_how_many_O_each_metal_has)": "Ga at 1.90 Å (3 O), Ga at 1.94 Å (5 O), Ga at 1.97 Å (4 O)", "from_the_defect_Å": 1.97, "in_the_perfect_film": "Ga at 1.82 Å (4 O), Ga at 1.84 Å (5 O), Zn at 2.10 Å (4 O)", "moved_from_there_Å": 0.95, "spin_in_s,_p_and_d": {"r²SCAN": "0.006 0.066 0.000", "LAK": "0.007 0.071 0.000", "HSE06": "0.007 0.066 0.000"}, "isotropic_coupling_MHz": {"r²SCAN": -56.5, "LAK": -59.5, "HSE06": -57.1}, "principal_values_MHz": {"r²SCAN": [-42.5, -43.2, -84.0], "LAK": [-45.9, -46.3, -86.2], "HSE06": [-42.8, -43.7, -84.8]}}, {"nucleus": "¹⁷O of atom 135", "neighbours_(and_how_many_O_each_metal_has)": "Ga at 1.82 Å (4 O), Zn at 1.95 Å (4 O), Zn at 1.97 Å (4 O)", "from_the_defect_Å": 5.86, "in_the_perfect_film": "Ga at 1.83 Å (4 O), Zn at 1.93 Å (4 O), Zn at 1.96 Å (4 O)", "moved_from_there_Å": 0.14, "spin_in_s,_p_and_d": {"r²SCAN": "0.006 0.044 0.000", "LAK": "0.006 0.049 0.000", "HSE06": "0.006 0.038 0.000"}, "isotropic_coupling_MHz": {"r²SCAN": -52.8, "LAK": -56.2, "HSE06": -51.1}, "principal_values_MHz": {"r²SCAN": [-44.3, -44.4, -69.9], "LAK": [-47.3, -47.5, -73.7], "HSE06": [-43.2, -43.3, -66.6]}}, {"nucleus": "⁶⁷Zn of atom 51", "neighbours": "O at 1.91, 1.97, 2.07 and 2.11 Å; nearest metal Ga at 2.85 Å", "from_the_defect_Å": 5.99, "in_the_perfect_film": "O at 1.91, 1.96, 1.99 and 2.24 Å; nearest metal Ga at 2.90 Å", "moved_from_there_Å": 0.13, "spin_in_s,_p_and_d": {"r²SCAN": "-0.003 0.002 0.014", "LAK": "-0.003 0.001 0.013", "HSE06": "-0.001 0.003 0.012"}, "isotropic_coupling_MHz": {"r²SCAN": -11.6, "LAK": -13.6, "HSE06": -6.8}, "principal_values_MHz": {"r²SCAN": [-6.4, -13.6, -14.9], "LAK": [-8.3, -15.7, -16.9], "HSE06": [-1.7, -8.8, -9.8]}}, {"nucleus": "⁶⁹Ga of atom 30", "neighbours": "O at 1.80, 1.87, 1.87 and 1.90 Å; nearest metal In at 3.03 Å", "from_the_defect_Å": 4.41, "in_the_perfect_film": "O at 1.81, 1.82, 1.86 and 1.92 Å; nearest metal In at 3.07 Å", "moved_from_there_Å": 0.12, "spin_in_s,_p_and_d": {"r²SCAN": "0.003 0.003 0.001", "LAK": "0.003 0.003 0.001", "HSE06": "0.003 0.003 0.001"}, "isotropic_coupling_MHz": {"r²SCAN": 58.4, "LAK": 53.3, "HSE06": 55.4}, "principal_values_MHz": {"r²SCAN": [55.8, 56.0, 63.5], "LAK": [50.6, 50.8, 58.7], "HSE06": [52.7, 52.9, 60.6]}}, {"nucleus": "⁶⁷Zn of atom 71", "neighbours": "O at 1.91, 1.95, 2.01 and 2.12 Å; nearest metal Ga at 3.06 Å", "from_the_defect_Å": 6.27, "in_the_perfect_film": "O at 1.90, 1.93, 2.06 and 2.14 Å; nearest metal Ga at 3.03 Å", "moved_from_there_Å": 0.12, "spin_in_s,_p_and_d": {"r²SCAN": "0.002 0.002 0.001", "LAK": "0.002 0.002 0.001", "HSE06": "0.002 0.001 0.001"}, "isotropic_coupling_MHz": {"r²SCAN": 8.3, "LAK": 7.9, "HSE06": 6.9}, "principal_values_MHz": {"r²SCAN": [7.7, 7.9, 9.2], "LAK": [7.3, 7.5, 8.8], "HSE06": [6.4, 6.6, 7.6]}}], "ESR_pattern's_standard_deviation_mT": {"whole": {"r²SCAN": 178.5, "LAK": 188.8, "HSE06": 186.1}, "without_the_nucleus_that_adds_most": {"r²SCAN": 3.4, "LAK": 2.9, "HSE06": 3.1}}, "run_times": ["r²SCAN single point with spin, and hyperfine couplings, in VASP (167 atoms): 2,050 s on 16 vCPUs (AMD EPYC).", "LAK single point with spin, and hyperfine couplings, in VASP (167 atoms): 2,155 s on 16 vCPUs (Intel Xeon).", "HSE06 single point with spin, and hyperfine couplings, in VASP (167 atoms): 4,290 s on 32 vCPUs (Intel Xeon)."]}